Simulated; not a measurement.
{"formula": "MgPd2Zn", "space_group": "P4/mmm", "property": "orbital make-up of the electronic states", "method": {"name": "r²SCAN, with Löwdin's projections of the states", "program": "our DFT code", "known_error": "In our tests on 61 crystals, our DFT code and VASP agreed within 0.05 eV on a centre and 1 point on a share nine times in ten, but another choice of orbitals often changes a share by 10 to 60% of itself, and typically moves a centre by 0.1 eV, or by 0.3 for an early metal's d and 0.7 for a metal's p."}, "notes": ["Our DFT code projects the states on free atoms' orbitals, made orthogonal by Löwdin's method, and our own script averages over energy, so counts and shares are approximate.", "A shell's centre is the mean energy of the middle 80% of its filled states, over all its element's atoms, and its marks are the means around their 10% and 90% points. Its count includes its share of the bonds, so a formally empty shell has one too.", "In our tests against measurement (in arXiv:1505.05245 and arXiv:2007.11150), r²SCAN put the d states of Zn and Cd 1.6 to 3.2 eV too high.", "Energies are from the Fermi level, and states are counted down to −12 eV, or −17 for Zn 3d. A shell may have gaps between its marks, so its centre is a mean and needn't be a level. Weight in a distant band can pull a mark far out, and the centre too.", "Densities of states are of both spins, and are converged to about 5%, except beside narrow peaks and in dips. Those at the Fermi level are averaged over about 0.1 eV, so beside a steep edge they take in its tail."], "caution": "Some of these results are doubtful; see the notes after them.", "structure": {"cell": {"a": 2.965, "c": 6.726}, "sites": [["Mg", "1a", 0, 0, 0], ["Pd", "2h", 0.5, 0.5, 0.2645], ["Zn", "1b", 0, 0, 0.5]], "relaxed_in": "r²SCAN", "starting_structure": "a calculated one from the Open Quantum Materials Database"}, "values": {"filled_shells": {"Pd 4d": {"electrons_per_atom": 9.6, "centre_eV": -3.34, "lower_mark_eV": -5.0, "upper_mark_eV": -2.1}, "Zn 3d": {"electrons_per_atom": 10.0, "centre_eV": -7.47, "lower_mark_eV": -7.8, "upper_mark_eV": -6.6}}, "states_at_the_fermi_level_per_eV_per_atom": 0.23, "mean_states_per_eV_per_atom_in_ranges_from_the_fermi_level": {"−1.5 to 0 eV": 0.25, "−0.3 to 0 eV": 0.21, "0 to 0.3 eV": 0.3, "0 to 1.5 eV": 0.31}, "shares_at_the_fermi_level_percent": {"Pd 4d": 23, "Zn 3d": 1, "the rest": 77}, "states_at_the_fermi_level_per_eV_per_atom_of_its_element": {"Pd 4d": 0.1, "Zn 3d": 0.006}}, "ground_state": {"method": "r²SCAN", "program": "our DFT code", "energy_above_hull_meV_per_atom": 14, "magnetic_order": "none"}, "notes_on_the_results": {"notes": ["Within 1.5 eV of the Fermi level the density of states, per eV and atom and averaged over about 0.1 eV, is highest (0.41) at +0.35 eV. Within 1.5 eV of the Fermi level it is lowest (0.21) at −0.25 eV.", "The rest of the states lies in shells that aren't named, such as most elements' outer s, or in no orbital, as between the atoms. At the Fermi level it is so large that the named shells are a poor description. Most metals' empty p shells aren't projected on, so their neighbours' counts and shares take in part of that weight.", "The remaining notes are on the crystal's structure and ground state.", "The crystal lies 14 meV per atom above another structure of this formula, one from OQMD in space group P4/mmm too but with its atoms arranged differently."]}, "run_times": {"this_property": ["Our DFT code, r²SCAN single point with density of states (4 atoms, 864 k-points, 4,840-point k-mesh for the density of states): 21 s on 4 vCPUs (AMD EPYC)."]}}